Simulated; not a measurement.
{"formula": "CaLa3Mn4O10", "space_group": "Pc", "property": "magnetic ground state among collinear orders", "method": {"name": "r²SCAN+U (U = 1.7 eV on Mn)", "program": "dft", "known_error": "On oxides and halides with a U in our tests, it told rightly whether a magnet has a net moment or is an antiferromagnet in 158 of 184, missed measured ordered moments by 0.3 μB on average, and gave an order to 10 of 11 that really have none. Its competing phases and elements may have used any of our builds. Put on one zero, their energies agreed within 0.13 meV per atom in nine of ten, but about one magnetic run in fifty ended in another state."}, "notes": ["The moments are spins alone, and a site's is that within a sphere whose radius is about 0.4 of its atom's shortest bond.", "A label such as Mn1 counts that element's sites, in the structure's order.", "In our tests on oxides, the gap in r²SCAN with a U missed measured ones by 0.5 eV on average, and was about as often too wide as too narrow."], "caution": "Some of these results are doubtful; see the notes after them.", "values": {"magnetic_order": "antiferromagnetic", "kind_of_order_is_decided_in_this_method": true, "net_moment_μB_per_formula_unit": 0.0, "site_moments_μB": {"Mn1": [3.9, -3.9], "Mn2": [4.01, -4.01], "Mn3": [3.92, -3.92], "Mn4": [3.48, -3.48], "O5": [0.06, -0.06], "O6": [0.07, -0.07]}, "list_of_orders": [{"order": "the ground state's order (spins opposed in all of the Mn1–Mn3 pairs at 3.58 Å, none of the Mn2–Mn3 pairs at 3.91 Å, all of the Mn1–Mn4 pairs at 3.94 Å and all of the Mn3–Mn4 pairs at 4.16 Å)", "energy_meV_per_magnetic_atom": -24}, {"order": "spins opposed in none of the Mn1–Mn3 pairs at 3.58 Å, all of the Mn2–Mn3 pairs at 3.91 Å, all of the Mn1–Mn4 pairs at 3.94 Å and all of the Mn3–Mn4 pairs at 4.16 Å", "energy_meV_per_magnetic_atom": -23}, {"order": "spins opposed in half of the Mn1–Mn3 pairs at 3.58 Å, all of the Mn2–Mn3 pairs at 3.91 Å, half of the Mn1–Mn4 pairs at 3.94 Å and all of the Mn3–Mn4 pairs at 4.16 Å", "energy_meV_per_magnetic_atom": -23}, {"order": "parallel spins", "energy_meV_per_magnetic_atom": 0}, {"order": "spins opposed in all of the Mn1–Mn3 pairs at 3.58 Å, all of the Mn2–Mn3 pairs at 3.91 Å, all of the Mn1–Mn4 pairs at 3.94 Å and all of the Mn3–Mn4 pairs at 4.16 Å", "energy_meV_per_magnetic_atom": 17.6}]}, "structure": {"cell": {"a": 5.644, "b": 5.545, "c": 16.963, "beta": 108.89}, "sites": [["Ca", "2a", -0.0085, 0.2154, -0.0009], ["La", "2a", 0.2523, 0.22, 0.2684], ["La", "2a", 0.4599, 0.2771, 0.5006], ["La", "2a", 0.735, 0.2768, 0.7762], ["Mn", "2a", 0.0632, 0.3012, 0.6336], ["Mn", "2a", 0.3628, 0.2515, 0.8899], ["Mn", "2a", 0.6531, 0.2061, 0.1317], ["Mn", "2a", 0.8645, 0.2483, 0.3897], ["O", "2a", -0.0019, 0.3324, 0.1325], ["O", "2a", 0.0538, 0.0242, 0.868], ["O", "2a", 0.081, 0.2011, 0.5236], ["O", "2a", 0.1146, 0.457, 0.3664], ["O", "2a", 0.2952, 0.2259, 0.7501], ["O", "2a", 0.4109, 0.2913, 0.0203], ["O", "2a", 0.6006, 0.038, 0.3999], ["O", "2a", 0.6383, 0.2851, 0.2457], ["O", "2a", 0.6735, 0.4757, 0.9057], ["O", "2a", 0.7206, 0.1651, 0.6374]], "relaxed_in": "r²SCAN+U (U = 1.7 eV on Mn)", "starting_structure": "a calculated one from the Materials Project"}, "ground_state": {"method": "r²SCAN+U", "program": "dft", "energy_above_hull_meV_per_atom": 35}, "notes_on_the_results": {"notes": ["By their coarse meshes of k-points, the list's energies can be several meV off.", "Spins are opposed in all of the Mn1–Mn3 pairs at 3.57 Å and in all at 3.64 Å. The pairs that O bridges at over 140° are Mn–O–Mn at 3.90 to 4.13 Å (140 to 163°), all parallel; and Mn–O–Mn at 4.15 Å (143°), all opposed.", "This is the lowest state found from 53 collinear starts. The list's distances and energies, per Mn, are from rougher runs with fewer k-points, on the structure relaxed from parallel spins. With the two compared states relaxed and with the full k-points, this state lies 25 meV per Mn below parallel spins. The list leaves out further states, from −23 up.", "The electrons with a U may settle in several states, and this is the lowest that a search found in this cell."]}}